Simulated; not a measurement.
{"formula": "U2Fe3Ge", "space_group": "P6_3/mmc", "property": "Bader charges", "method": {"name": "r²SCAN, with Bader's analysis of the density", "program": "our DFT code", "known_error": "In our tests on over 100 crystals, our DFT code's and VASP's mean charges of an element differed by 0.01 e in the median, and by about 0.3 e at most, in perchlorates, where our DFT code's match a calculation with all the electrons."}, "notes": ["A Bader charge is not an oxidation state: in a salt it's usually smaller, and in an alloy it also counts how the atoms share the space.", "Our own script averages the atoms' charges, and gives any maximum of the density on a bond between two like atoms of a non-metal or metalloid to those atoms.", "Electrons between the atoms, as in an electride, count as an atom's unless the density has a maximum there.", "The values leave out spin–orbit coupling.", "The remaining notes are on the crystal's structure and ground state.", "r²SCAN puts the magnetic metals Cr, Fe and Co too low in energy beside many of their compounds, so one that has been made can seem unstable, most of all where that element is among its competing phases.", "A partly filled 5f shell has several states in r²SCAN, and a calculation can end in one that is up to 0.1 eV per atom above the lowest, with another gap and another ranking of the magnetic orders. In our tests, r²SCAN's volumes for metals with moments on uranium ran from 4% too small to 7% too large.", "DFT can miss strong correlation in the 5f bands of uranium, so the real states at the Fermi level may be quite different.", "r²SCAN can give a metal moments that are too large, or that the real one lacks, and can choose the wrong order."], "caution": "The crystal's structure or ground state is in some doubt; see the notes after the results.", "values": {"mean_charges_e": {"U": 0.79, "Fe": -0.26, "Ge": -0.82}, "mean_basin_volumes_Å3": {"U": 19.5, "Fe": 12.8, "Ge": 16.5}}, "structure": {"cell": {"a": 5.193, "c": 8.04}, "sites": [["U", "4f", "1/3", "2/3", 0.0836], ["Fe", "6h", 0.8282, 0.6564, 0.25], ["Ge", "2a", 0, 0, 0]], "relaxed_in": "r²SCAN", "starting_structure": "a calculated one from the Materials Project"}, "ground_state": {"method": "r²SCAN", "program": "our DFT code", "energy_above_hull_meV_per_atom": 11, "magnetic_order": "ferrimagnetic"}, "notes_on_the_results": {"notes": ["The remaining notes are on the crystal's structure and ground state.", "The ground state's moments on uranium are the spins alone, without the orbital moments that spin–orbit coupling brings. The real moments on uranium, and their order, may be quite different, and in many such metals they vanish."]}, "run_times": {"this_property": ["Our DFT code, r²SCAN single point with Bader charges (12 atoms, 600 k-points, spin-polarised): 1.7 min on 16 vCPUs (AMD EPYC)."]}}